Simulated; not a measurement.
{"formula": "Ag2MgGeSe4", "space_group": "I-4", "property": "surface energy and band edges", "of": {"face": "(1 0 3)", "terminations": ["half a plane of Ge, with Se at 0.40 Å and Mg at 0.80 Å beneath it as cut", "half a plane of Ge, with Se at 0.43 Å and Ag at 0.80 Å beneath it as cut"]}, "method": {"name": "r²SCAN+rVV10 on a slab", "program": "dft"}, "notes": ["The cut leaves half of one plane on each side, and a face that ends in a whole plane can have very different values.", "The cut breaks 4.7 Ag–Se (2.62 to 2.67 Å), 3.1 Ge–Se (2.37 Å) and 1.6 Mg–Se (2.56 Å) bonds per nm², for the two new faces together.", "The slab's two sides differ, so its energy and stress are their means, and any pair of numbers is in the order of the terminations.", "The slab is bare and stoichiometric. A learned potential (PET-OMat) chose its cut and starting positions, from which r²SCAN+rVV10 relaxed it, with its middle held.", "The remaining notes are on the crystal's structure and ground state.", "r²SCAN+rVV10 puts Cu's and Ag's filled d levels too high, so such a compound's gap is typically 0.6 to 1.1 eV too narrow, and can close."], "caution": "Some of these results are doubtful; see the notes after them.", "values": {"mean_surface_energy_J_per_m2": null, "ionisation_energy_eV": null, "electron_affinity_eV": null}, "structure": {"cell": {"a": 5.997, "c": 11.311}, "sites": [["Ag", "2a", 0, 0, 0], ["Ag", "2c", 0, 0.5, 0.25], ["Mg", "2b", 0, 0, 0.5], ["Ge", "2d", 0, 0.5, 0.75], ["Se", "8g", 0.2252, 0.2665, 0.63]], "relaxed_in": "r²SCAN+rVV10", "starting_structure": "a calculated one from the Alexandria database", "slab": {"atoms": 64, "thickness_A": 12.8, "surface_cell": {"a": 11.04, "b": 11.99, "gamma": 74.2}}}, "ground_state": {"method": "r²SCAN+rVV10", "program": "dft", "energy_above_hull_meV_per_atom": 29, "magnetic_order": "none"}, "notes_on_the_results": {"notes": ["More than 3.5 Å below the face, neighbouring atoms move 0.5 Å against each other as the slab relaxes, so it may no longer be a piece of this crystal. So its figures are unreliable, and none is given as a value."], "on_the_method": {"known_error": "None applies, since it gives no value."}}, "run_times": {"this_property": ["The learned potential PET-OMat, first guess at the structure, which DFT may not use (8 atoms): 7 s on 4 vCPUs (AMD EPYC).", "The learned potential PET-OMat, screening and relaxations of candidate slabs, 5 runs (at most 128 atoms): from 73 s (1 face) to 7.9 min (14 faces) on 16 vCPUs (AMD EPYC), summing to 14 min.", "r²SCAN+rVV10 single point, 35 runs: from 12 s (16 atoms, 96 k-points) to 7.4 min (96 atoms, 28 k-points, cell with vacuum) on 16 vCPUs (AMD EPYC), summing to 61 min.", "r²SCAN+rVV10 single point, 6 runs: from 17 s (8 atoms, 128 k-points) to 49 s (16 atoms, 80 k-points) on 4 vCPUs (AMD EPYC), summing to 2.9 min.", "r²SCAN+rVV10 relaxation in a fixed cell, 7 runs (cell with vacuum): from 55 s (32 atoms, 8 k-points, 7 steps) to 4.6 min (80 atoms, 6 k-points, 9 steps) on 16 vCPUs (AMD EPYC), summing to 16 min.", "r²SCAN+rVV10 single point with band energies, 3 runs (cell with vacuum): from 1.9 min (48 atoms, 16 k-points, bands at 20 k-points) to 4.1 min (80 atoms, 12 k-points, bands at 14 k-points) on 16 vCPUs (AMD EPYC), summing to 8.0 min.", "r²SCAN+rVV10 single point with band energies, 2 runs (8 atoms, bands at 1 k-point): 9 s (75 k-points) and 11 s (5×5×5 k-mesh) on 4 vCPUs (AMD EPYC).", "HSE06 single point with band energies (8 atoms, 75 k-points, bands at 2 k-points): 35 s on 16 vCPUs (AMD EPYC).", "HSE06 single point (32 atoms, 6 k-points, cell with vacuum): 17 min on 16 vCPUs (AMD EPYC).", "Together these used 31 vCPU-hours.", "These runs were for 9 cuts of its faces together."]}}